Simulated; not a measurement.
{"formula": "LaNiIrSnP", "space_group": "P4/nmm", "property": "Bader charges", "method": {"name": "r²SCAN, with Bader's analysis of the density", "program": "our DFT code", "known_error": "In our tests on over 100 crystals, our DFT code's and VASP's mean charges of an element differed by 0.01 e in the median, and by about 0.3 e at most, in perchlorates, where our DFT code's match a calculation with all the electrons."}, "notes": ["A Bader charge is not an oxidation state: in a salt it's usually smaller, and in an alloy it also counts how the atoms share the space.", "Our own script averages the atoms' charges, and gives any maximum of the density on a bond between two like atoms of a non-metal or metalloid to those atoms.", "Electrons between the atoms, as in an electride, count as an atom's unless the density has a maximum there.", "The values leave out spin–orbit coupling."], "values": {"mean_charges_e": {"La": 1.59, "Ni": -0.12, "Ir": -1.01, "Sn": 0.25, "P": -0.71}, "mean_basin_volumes_Å3": {"La": 20.6, "Ni": 13.0, "Ir": 22.3, "Sn": 19.6, "P": 17.8}}, "structure": {"origin_choice": 2, "cell": {"a": 4.344, "c": 9.898}, "sites": [["La", "2c", 0.25, 0.25, 0.2735], ["Ni", "2c", 0.25, 0.25, 0.5838], ["Ir", "2a", 0.75, 0.25, 0], ["Sn", "2c", 0.25, 0.25, 0.8503], ["P", "2b", 0.75, 0.25, 0.5]], "relaxed_in": "r²SCAN", "starting_structure": "a calculated one from the Open Quantum Materials Database"}, "ground_state": {"method": "r²SCAN", "program": "our DFT code", "energy_above_hull_meV_per_atom": 80, "magnetic_order": "none"}, "run_times": {"this_property": ["Our DFT code, r²SCAN single point with Bader charges (10 atoms, 486 k-points): 29 s on 4 vCPUs (Intel Xeon)."]}}